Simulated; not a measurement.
{"formula": "Sc5Co4Si10", "space_group": "P4/mbm", "property": "relaxed structure and formation energy", "method": {"name": "r²SCAN", "program": "dft", "known_error": "On alloys and other crystals with few anions or none in our tests, it missed measured formation enthalpies by 0.05 eV per atom and volumes by 1.5% on average. Its competing phases and elements may have used one too. Put on one zero, their energies agreed within 0.13 meV per atom in nine of ten, but about one magnetic run in fifty ended in another state."}, "notes": ["A learned potential took the relaxation's first steps, and DFT finished it. No distortion of lower symmetry was looked for, except any that an order of spins or orbitals brings, so the crystal may be unstable against one.", "The hull is built from a list of measured and predicted phases of these elements, in the same method. Most of those were relaxed by a learned potential and then loosely by DFT, which in a few left the potential's cell as it was.", "In our tests the cohesive energies of 22 transition metals missed by 0.4 eV per atom on average, and a compound carries its elements' errors in proportion.", "The states at the Fermi level are averaged over about 0.1 eV.", "A label such as Sc1 counts that element's sites, in the structure's order.", "The formation energy is relative to hcp Sc (ferromagnetic in r²SCAN, unlike the real metal; the moments lower it by about 40 meV per atom), ferromagnetic fcc Co (lower in r²SCAN than its usual form) and diamond Si.", "Our list of phases has no other structure of this formula, so none was compared.", "r²SCAN puts the magnetic metals Cr, Fe and Co too low in energy beside many of their compounds, so one that has been made can seem unstable, most of all where that element is among its competing phases. In our tests, the formation energies of CoSb, Co₂P, Zr₂Co, HfCo₂, FeGe, FeSi and Cr₃Si lay about 0.1 to 0.2 eV per atom above measured ones, but those of Pt's alloys with Cr or Fe (CrPt₃, FePt, FePt₃ and Fe₃Pt) lay about as far below."], "structure": {"cell": {"a": 11.944, "c": 3.917}, "sites": [["Sc", "2a", 0, 0, 0], ["Sc", "4h", 0.1114, 0.6114, 0.5], ["Sc", "4h", 0.3233, 0.8233, 0.5], ["Co", "8i", 0.0251, 0.2455, 0], ["Si", "4g", 0.4314, 0.9314, 0], ["Si", "8i", 0.1558, 0.8015, 0], ["Si", "8j", 0.0009, 0.1652, 0.5]], "relaxed_in": "r²SCAN", "before_relaxation": {"source": "a measured one from the Crystallography Open Database", "space_group": "P4/mbm", "cell": {"a": 12.01, "c": 3.936}, "sites": [["Sc", "2a", 0, 0, 0], ["Sc", "4h", 0.1118, 0.6118, 0.5], ["Sc", "4h", 0.3244, 0.8244, 0.5], ["Co", "8i", 0.024, 0.246, 0], ["Si", "4g", 0.4321, 0.9321, 0], ["Si", "8i", 0.1575, 0.8015, 0], ["Si", "8j", 0.0031, 0.1638, 0.5]]}}, "values": {"formation_energy_eV_per_atom": -0.694, "energy_above_hull_meV_per_atom": 11, "cohesive_energy_eV_per_atom": 5.21, "band_gap_eV": 0.0, "states_at_fermi_level_per_eV_per_atom": 0.44, "unenhanced_sommerfeld_coefficient_mJ_per_K2_per_mol_of_atoms": 1.03, "density_g_per_cm3": 4.41, "volume_Å3_per_atom": 14.7, "magnetic_order": "none", "dimensions_of_bonding": 3, "is_polar": false, "nearest_neighbours_Å": {"Co–Si": 2.2, "Sc–Si": 2.68}, "neighbours": {"Sc1": "12 Si (8 at 2.78 and 4 at 3.01 Å) and 4 Co at 2.95 Å", "Sc2": "10 Si (4 at 2.95, 2 at 2.99 and 4 at 3.05 Å), 4 Co at 3.07 Å and 3 Sc (2 at 3.53 and 1 at 3.58 Å)", "Sc3": "8 Si (2 at 2.68, 4 at 2.81 and 2 at 2.82 Å), 4 Co at 2.82 Å and 3 Sc (2 at 3.53 and 1 at 3.58 Å)", "Co": "5 Si at 2.20 to 2.33 Å and 5 Sc (2 at 2.82, 1 at 2.95 and 2 at 3.07 Å)", "Si1": "2 Co at 2.28 Å, 1 Si at 2.32 Å and 6 Sc (2 at 2.68 and 4 at 2.95 Å)", "Si2": "2 Co at 2.23 and 2.33 Å, 3 Si (1 at 2.46 and 2 at 2.74 Å) and 5 Sc (2 at 2.81, 1 at 3.01 and 2 at 3.05 Å)", "Si3": "2 Co at 2.20 Å (126° apart), 4 Si (2 at 2.74 and 2 at 2.79 Å) and 4 Sc (2 at 2.78, 1 at 2.82 and 1 at 2.99 Å)"}, "shortest_distances_of_other_pairs_Å": {"Co–Co": 3.88}, "lowest_mixture_of_other_formulas": [{"formula": "ScCoSi2", "space_group": "P6_3/mmc", "share_of_atoms": 0.632, "formation_energy_eV_per_atom": -0.726, "structure_is_from": "our own calculations"}, {"formula": "ScSi", "space_group": "Cmcm", "share_of_atoms": 0.21, "formation_energy_eV_per_atom": -0.87, "structure_is_from": "the Materials Project"}, {"formula": "CoSi2", "space_group": "Fm-3m", "share_of_atoms": 0.158, "formation_energy_eV_per_atom": -0.401, "structure_is_from": "the Materials Project"}], "energy_above_that_mixture_meV_per_atom": 11}, "measured": ["Measured at an unlisted temperature: a = 12.010 Å and c = 3.936 Å (Braun et al., Acta Crystallographica B 36, 2397, 1980; COD 2107392). The relaxed volume is 1.6% smaller. In the measured cell, the relaxed fractional coordinates put every atom within 0.04 Å of its measured place.", "Measured: band gap 0 eV (tP38 (Co4Sc5Si10 type), a metal, no gap).", "Measured: volume 14.94 Å³/atom (diffraction)."], "notes_on_the_results": {"notes": ["The relaxed crystal is itself among the listed phases, one from the Materials Project, and the Materials Project or the COD lists a sample in its space group.", "No lower state came from starting with parallel or opposed spins."]}, "run_times": {"relaxation_and_ground_state": ["The learned potential PET-OMat, first guess at the structure, which DFT may not use (38 atoms): 10 s on 4 vCPUs (Intel Xeon).", "r²SCAN single point (38 atoms, 16 k-points, spin-polarised): 62 s on 4 vCPUs (AMD EPYC).", "r²SCAN single point, 11 runs: from 10 s (38 atoms, 81 k-points, light settings) to 60 s (76 atoms, 45 k-points, spin-polarised, light settings) on 16 vCPUs (AMD EPYC), summing to 5.2 min.", "r²SCAN relaxation (38 atoms, 80 k-points, 5 steps): 27 s on 16 vCPUs (AMD EPYC).", "r²SCAN single point with band energies (38 atoms, 80 k-points, bands at 65 k-points): 35 s on 16 vCPUs (AMD EPYC).", "Together these used 1.7 vCPU-hours."]}}